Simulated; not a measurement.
{"formula": "C14H15N3", "space_group": "Cc", "property": "Bader charges", "method": {"name": "r²SCAN+rVV10, with Bader's analysis of the density", "program": "our DFT code", "known_error": "In our tests on over 100 crystals, our DFT code's and VASP's mean charges of an element differed by 0.01 e in the median, and by about 0.3 e at most, in perchlorates, where our DFT code's match a calculation with all the electrons."}, "notes": ["Sites are numbered by element in the order of the structure's list, and are given only where an element's atoms differ by 0.05 e or more.", "A Bader charge is not an oxidation state: in a salt it's usually smaller, and in an alloy it also counts how the atoms share the space.", "Our own script averages the atoms' charges, and gives any maximum of the density on a bond between two like atoms of a non-metal or metalloid to those atoms.", "The remaining notes are on the crystal's structure and ground state.", "In a crystal of molecules, the gap in r²SCAN+rVV10 was typically 35 to 45% narrower than by G₀W₀ in our tests."], "structure": {"cell": {"a": 10.809, "b": 12.367, "c": 9.298, "beta": 114.61}, "sites": [["C", "4a", 0, 0.0249, 0], ["C", "4a", 0, 0.2653, 0.0365], ["C", "4a", 0.0344, 0.373, 0.073], ["C", "4a", 0.0515, 0.185, 0.1536], ["C", "4a", 0.1235, 0.4034, 0.2254], ["C", "4a", 0.1404, 0.2167, 0.3069], ["C", "4a", 0.1768, 0.3245, 0.3413], ["C", "4a", 0.1951, 0.0919, 0.9493], ["C", "4a", 0.2299, 0.1271, 0.8275], ["C", "4a", 0.2932, 0.0955, 0.1056], ["C", "4a", 0.3245, 0.4074, 0.0218], ["C", "4a", 0.361, 0.1622, 0.8609], ["C", "4a", 0.4228, 0.134, 0.1377], ["C", "4a", 0.4581, 0.1664, 0.0167], ["H", "4a", 0.0602, 0.3055, 0.5434], ["H", "4a", 0.0297, 0.007, 0.7975], ["H", "4a", -0.009, 0.4347, -0.0174], ["H", "4a", 0.1508, 0.4876, 0.2526], ["H", "4a", 0.1532, 0.1251, 0.7065], ["H", "4a", 0.1833, 0.1553, 0.3979], ["H", "4a", 0.2478, 0.3467, 0.4601], ["H", "4a", 0.2693, 0.0664, 0.2007], ["H", "4a", 0.2721, 0.4793, 0.0354], ["H", "4a", 0.2503, 0.3504, 0.9432], ["H", "4a", 0.3876, 0.1857, 0.7647], ["H", "4a", 0.3748, 0.3687, 0.1376], ["H", "4a", 0.4336, 0.3837, 0.88], ["H", "4a", 0.4309, 0.2578, 0.4176], ["H", "4a", 0.498, 0.1368, 0.2592], ["N", "4a", 0.0096, 0.0776, 0.1261], ["N", "4a", 0.0647, 0.0484, 0.9043], ["N", "4a", 0.4185, 0.4366, 0.9539]], "relaxed_in": "r²SCAN+rVV10", "starting_structure": "a measured one from the Crystallography Open Database"}, "values": {"mean_charges_e": {"C": 0.17, "H": 0.1, "N": -1.33}, "charges_of_unlike_sites_e": {"C1": 1.71, "C2": -0.05, "C3": -0.05, "C4": 0.43, "C5": -0.04, "C6": -0.06, "C7": -0.05, "C8": 0.39, "C9": -0.04, "C10": -0.02, "C11": 0.36, "C12": -0.05, "C13": -0.03, "C14": -0.04, "H1": 0.04, "H2": 0.49, "H3": 0.05, "H4": 0.04, "H5": 0.05, "H6": 0.04, "H7": 0.04, "H8": 0.07, "H9": 0.04, "H10": 0.05, "H11": 0.06, "H12": 0.04, "H13": 0.44, "H14": 0.06, "H15": 0.04, "N1": -1.37, "N2": -1.34, "N3": -1.28}, "mean_basin_volumes_Å3": {"C": 10.3, "H": 6.2, "N": 13.4}}, "ground_state": {"method": "r²SCAN+rVV10", "program": "our DFT code", "energy_above_hull_meV_per_atom": 158, "magnetic_order": "none"}, "notes_on_the_results": {"notes": ["The remaining notes are on the crystal's structure and ground state.", "Its volume ends 8% smaller than in the measured structure from which it began. The calculation leaves out thermal and zero-point expansion."]}, "run_times": {"this_property": ["Our DFT code, r²SCAN+rVV10 single point with Bader charges (64 atoms, 84 k-points): 41 s on 16 vCPUs (AMD EPYC)."]}}